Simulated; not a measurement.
{"formula": "Ti5MoIr4", "space_group": "P4/mmm", "property": "electric field gradients and quadrupole couplings", "method": {"name": "r²SCAN", "program": "dft", "known_error": "These runs use's own PAW data, which differ from the ground state's."}, "notes": ["The gradients are for atoms at rest. Vzz is the tensor's principal value of largest size. A coupling is the size of eQVzz/h, for the isotope's tabulated quadrupole moment Q (Stone, IAEA, INDC(NDS)-0833, 2021). A site's number counts its element's sites in the structure's order.", "Spin–orbit coupling is left out, which can move the gradients at and beside Ir. In our tests it moved some heavy elements' by next to nothing, and Bi's in Bi₂Se₃ by over half."], "caution": "Some of these results are doubtful; see the notes after them.", "structure": {"cell": {"a": 3.146, "c": 15.199}, "sites": [["Ti", "1a", 0, 0, 0], ["Ti", "2g", 0, 0, 0.1993], ["Ti", "2g", 0, 0, 0.4017], ["Mo", "1d", 0.5, 0.5, 0.5], ["Ir", "2h", 0.5, 0.5, 0.0978], ["Ir", "2h", 0.5, 0.5, 0.2941]], "relaxed_in": "r²SCAN", "starting_structure": "a calculated one from the Alexandria database"}, "values": {"sites": {"Ti1": {"Vzz_1e21_V_per_m2": 0.81, "asymmetry": 0.0, "isotope": "49Ti", "quadrupole_coupling_size_MHz": 4.81, "highest_NQR_line_MHz": 1.03}, "Ti2": {"Vzz_1e21_V_per_m2": 0.89, "asymmetry": 0.0, "isotope": "49Ti", "quadrupole_coupling_size_MHz": 5.32, "highest_NQR_line_MHz": 1.14}, "Ti3": {"Vzz_1e21_V_per_m2": 0.22, "asymmetry": 0.0, "isotope": "49Ti", "quadrupole_coupling_size_MHz": 1.3, "highest_NQR_line_MHz": 0.278}, "Mo": {"Vzz_1e21_V_per_m2": 8.38, "asymmetry": 0.0, "isotope": "95Mo", "quadrupole_coupling_size_MHz": 4.46, "highest_NQR_line_MHz": 1.34}, "Ir1": {"Vzz_1e21_V_per_m2": -11.7, "asymmetry": 0.0, "Vzz_axis": "along c (towards a neighbouring Ir)", "isotope": "191Ir", "quadrupole_coupling_size_MHz": 231, "highest_NQR_line_MHz": 115}, "Ir2": {"Vzz_1e21_V_per_m2": -18.3, "asymmetry": 0.0, "Vzz_axis": "along c", "isotope": "191Ir", "quadrupole_coupling_size_MHz": 361, "highest_NQR_line_MHz": 180}}}, "ground_state": {"method": "r²SCAN", "program": "dft", "energy_above_hull_meV_per_atom": 98, "magnetic_order": "none"}, "notes_on_the_results": {"notes": ["By Löwdin's projections in the DFT code, Ir1's d orbitals hold 8.02 electrons, and dxy + dx²−y² − (dxz + dyz)/2 − dz² is +0.06, with z along the axis of Vzz; Ir2's d orbitals hold 8.02 electrons, and dxy + dx²−y² − (dxz + dyz)/2 − dz² is +0.03, with z along the axis of Vzz. These counts move charge from anions to cations, so they compare only between sites with like neighbours, and to about 0.03 electron. A positive imbalance makes Vzz more positive, but uneven p orbitals, which aren't counted, often outweigh it.", "The gradient at Ir1 and Ir2 is less sure than the known error says.", "At Ti1, Ti2, Ti3 and Mo, a coarser mesh of k-points may change the gradient by up to a quarter, or by 0.04 × 10²¹ V/m² where it is small."]}, "run_times": {"this_property": ["r²SCAN single point with electric field gradients (10 atoms, 2,592 k-points): 2.2 min on 4 vCPUs (Intel Xeon).", "r²SCAN single point with electric field gradients on a coarser k-mesh as a check (10 atoms, 1,176 k-points): 75 s on 4 vCPUs (Intel Xeon).", "r²SCAN single point (10 atoms, 576 k-points): 36 s on 4 vCPUs (Intel Xeon).", "Together these used 16 vCPU-minutes."]}}